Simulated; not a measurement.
{"formula": "Sr2PdAs2", "space_group": "C2/m", "property": "Bader charges", "method": {"name": "r²SCAN+rVV10, with Bader's analysis of the density", "program": "our DFT code", "known_error": "In our tests on over 100 crystals, our DFT code's and VASP's mean charges of an element differed by 0.01 e in the median, and by about 0.3 e at most, in perchlorates, where our DFT code's match a calculation with all the electrons."}, "notes": ["Sites are numbered by element in the order of the structure's list, and are given only where an element's atoms differ by 0.05 e or more.", "A Bader charge is not an oxidation state: in a salt it's usually smaller, and in an alloy it also counts how the atoms share the space.", "Our own script averages the atoms' charges, and gives any maximum of the density on a bond between two like atoms of a non-metal or metalloid to those atoms.", "Electrons between the atoms, as in an electride, count as an atom's unless the density has a maximum there."], "values": {"mean_charges_e": {"Sr": 1.41, "Pd": -0.64, "As": -1.09}, "charges_of_unlike_sites_e": {"As1": -0.69, "As2": -1.49}, "mean_basin_volumes_Å3": {"Sr": 19.7, "Pd": 24.7, "As": 31.7}}, "structure": {"cell": {"a": 11.542, "b": 4.215, "c": 11.222, "beta": 111.1}, "sites": [["Sr", "4i", 0.0846, 0, 0.4013], ["Sr", "4i", 0.3037, 0, 0.8575], ["Pd", "4i", 0.4247, 0, 0.1825], ["As", "4i", 0.0419, 0, 0.9125], ["As", "4i", 0.3409, 0, 0.3582]], "relaxed_in": "r²SCAN+rVV10", "starting_structure": "a calculated one from the Alexandria database"}, "ground_state": {"method": "r²SCAN+rVV10", "program": "our DFT code", "energy_above_hull_meV_per_atom": 45, "magnetic_order": "none"}, "run_times": {"this_property": ["Our DFT code, r²SCAN+rVV10 single point with Bader charges (10 atoms, 400 k-points): 24 s on 16 vCPUs (AMD EPYC)."]}}